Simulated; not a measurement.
{"material": "amorphous Si₈₉B₆Ca₅ oxynitride with 68% N", "nominal_atomic_percent": {"B": 2.47, "Ca": 2.06, "N": 40.05, "O": 18.85, "Si": 36.58}, "how_its_cells_were_made": "The learned potential PET-MAD-S 1.6 cooled 6 melts of about 101 atoms (starting temperature 4000 to 4400 K) at 110 to 120 K/ps, with its pressure corrected to DFT's, to 45% of their starting temperature, and then to 300 K in a few ps. VASP, in r²SCAN+rVV10 without spin, then relaxed each glass's atoms and volume at 0 K. Springs kept the hot anions from pairing. So fast a quench leaves more disorder than a real glass has, and the composition may really crystallise or unmix.", "cell": "Number 2 of 6. One cell's values scatter about the glass's.", "atoms_in_the_cell": {"B": 3, "Ca": 2, "N": 41, "O": 19, "Si": 37}, "structure": {"method": "A learned potential's quench, last relaxed in r²SCAN+rVV10 by our DFT code.", "cubic_cell_side_angstrom": 10.804, "positions_angstrom": {"B": [[3.21, 1.95, 8.23], [0.9, 4.9, 6.2], [2.28, 3.93, 7.02]], "Ca": [[8.0, 7.22, 8.86], [8.62, 4.71, 5.55]], "N": [[0.56, 4.12, 1.28], [6.06, 3.21, 9.12], [5.25, 5.39, 8.32], [8.2, 7.15, 6.44], [3.42, 3.29, 7.65], [6.43, 10.48, 6.53], [8.27, 1.57, 2.46], [4.95, 3.94, 0.35], [2.58, 9.61, 10.09], [1.53, 5.7, 3.13], [3.25, 0.36, 1.23], [5.68, 7.78, 9.46], [7.85, 1.17, 8.73], [0.79, 4.12, 7.41], [7.0, 1.13, 4.72], [0.64, 6.81, 0.99], [8.68, 3.85, 7.74], [8.91, 9.53, 4.97], [8.5, 4.08, 1.09], [6.19, 2.74, 6.78], [2.35, 7.2, 5.19], [9.67, 3.91, 3.62], [3.24, 7.55, 7.98], [6.82, 3.42, 3.32], [10.26, 2.96, 9.82], [3.6, 1.67, 9.6], [8.96, 9.44, 2.16], [9.17, 0.65, 0.19], [3.2, 5.82, 0.85], [6.46, 5.55, 5.05], [2.27, 4.64, 5.76], [5.98, 1.16, 0.19], [3.86, 9.54, 5.89], [4.15, 4.9, 3.46], [1.39, 2.71, 3.57], [6.07, 5.6, 2.08], [0.62, 7.74, 9.04], [10.65, 0.18, 3.07], [0.13, 8.04, 3.65], [10.09, 5.41, 9.79], [4.91, 9.37, 1.0]], "O": [[0.02, 5.74, 5.57], [8.66, 6.56, 1.95], [7.17, 9.82, 10.23], [10.5, 0.55, 8.58], [2.68, 0.95, 7.46], [1.08, 1.04, 10.7], [2.36, 8.56, 2.08], [6.99, 7.9, 0.96], [10.73, 8.14, 6.24], [1.83, 0.33, 4.93], [9.32, 7.91, 10.65], [5.46, 0.88, 2.72], [4.29, 1.28, 5.51], [8.89, 9.43, 7.71], [5.55, 7.64, 6.8], [1.81, 9.34, 7.26], [6.27, 8.41, 4.74], [8.98, 0.89, 6.41], [7.1, 5.62, 10.4]], "Si": [[5.9, 4.88, 3.65], [9.29, 0.34, 1.88], [3.07, 0.28, 6.0], [4.97, 0.26, 1.32], [4.45, 5.09, 1.64], [3.18, 9.38, 0.92], [7.55, 5.54, 1.23], [10.45, 1.31, 10.03], [2.8, 5.53, 4.36], [2.59, 0.53, 10.46], [6.74, 7.06, 5.61], [1.98, 8.57, 8.78], [9.93, 9.44, 3.59], [0.42, 3.94, 3.0], [10.01, 4.16, 0.21], [5.81, 4.78, 9.88], [5.08, 3.76, 7.67], [4.81, 7.08, 8.28], [7.91, 0.01, 5.51], [9.17, 8.5, 6.35], [7.47, 2.73, 8.06], [7.51, 0.59, 10.31], [1.67, 5.44, 1.27], [5.84, 1.28, 5.94], [6.04, 8.71, 10.74], [10.19, 4.1, 8.53], [0.62, 7.25, 5.11], [1.04, 1.17, 3.8], [8.47, 3.31, 2.63], [10.7, 7.0, 10.26], [1.18, 7.46, 2.43], [6.76, 1.72, 3.21], [2.83, 8.28, 6.48], [9.08, 0.26, 7.89], [5.5, 9.2, 5.96], [8.55, 8.05, 1.28], [5.04, 2.42, 10.34]]}}, "density": {"method": "The volume that VASP's r²SCAN+rVV10 gave after the learned potential's quench.", "known_error": "It was 4% from the measured density (root mean square) in 45 oxide glasses and dense films.", "g_per_cm3": 2.67}, "thermal_conductivity": {"method": "Calculated by the harmonic theory of Allen and Feldman, in r²SCAN+rVV10 without spin, by our plane-wave PAW DFT code. That relaxed the cell's atoms again at its volume, to 0.003 eV/Å, and found its force constants by perturbation theory, at 500 eV and Γ. They were interpolated to 4×4×4 wavevectors, with the long-ranged forces of the Born charges. A mode's diffusivity sums its couplings to the others by the heat flux, and we gave that sum's delta function a Gaussian's standard deviation of 1.7 meV, which is four spacings of the lower half of the modes. The modes have Bose–Einstein statistics, and the structure is frozen at every temperature. Anharmonicity, the long free paths of sound waves, any electrons' heat and a film's interfaces are left out.", "known_error": "It usually reads low, and it failed its check on films. For about 55 bulk oxide glasses at room temperature, it gave a median 0.8 of the measured value, and 0.65 to 1.1 for eight in ten. About a quarter of those were measured as diffusivities, which we multiplied by our own heat capacities. For 19 oxide and nitride films the median was 0.8 too, but that range was 0.5 to 1.6, and it predicted the changes between one laboratory's films no better than assuming none. In–Zn and In–Ga–Zn oxides read 0.45 to 0.75, and no oxide of Hf or Zr could be checked. Other temperatures are nearly unchecked, and the cold values can be much lower still, as Si₃N₄'s was at 100 K.", "at_300_k_w_per_m_k": 1.13, "along_x_y_and_z_at_300_k_w_per_m_k": [1.18, 1.11, 1.08], "by_temperature_w_per_m_k": {"100 K": 0.461, "150 K": 0.705, "200 K": 0.887, "250 K": 1.02, "300 K": 1.13, "400 K": 1.27, "500 K": 1.35, "600 K": 1.41}}, "dielectric_response": {"method": "Perturbation theory in r²SCAN+rVV10 by our DFT code, on a shifted 2×2×2 mesh, with the ions' part from the harmonic modes at Γ. One soft mode can dominate that part in a cell.", "known_error": "These weren't themselves checked against measurements. In 356 oxide cells both constants were a median 2% above those of a method in VASP, whose static constant erred by about 25% against measured oxides. That one was 1.6 to 1.8 times too high for five of nine films with much La or Zr, and only 0.4 to 0.6 of the four highest measured constants, those of Nb₂O₅, SrTa₂O₆, LaLuO₃ and a bismuth borate.", "electronic_dielectric_constant": 3.35, "static_dielectric_constant": 7.2, "mean_born_charges_e": {"B": 2.07, "Ca": 2.42, "N": -2.25, "O": -1.89, "Si": 3.17}}, "run_times": ["r²SCAN+rVV10 relaxation, perturbation theory with a field and Allen–Feldman sums in our DFT code (102 atoms): 415 s on 16 vCPUs (AMD EPYC)."]}